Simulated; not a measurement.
{"formula": "TiNiCu", "space_group": "Pnma", "property": "electric field gradients and quadrupole couplings", "method": {"name": "r²SCAN", "program": "our DFT code", "known_error": "In our tests on 74 crystals, 83 quadrupole couplings of various elements lay typically 10% from the measured ones, and within 25% four times in five, though small ones can be far off."}, "notes": ["The gradients are for atoms at rest. Vzz is the tensor's principal value of largest size. A coupling is the size of eQVzz/h, for the isotope's tabulated quadrupole moment Q (Stone, IAEA, INDC(NDS)-0833, 2021).", "The gradient at Ni is less sure than the known error says. In our repeats of gradients over 0.3 × 10²¹ V/m² that passed our other checks, our DFT code's and VASP's sizes differed by over a quarter at 17 of 48 sites of Ni and 12 of 44 of Ir, against 4% of all others."], "caution": "Some of these results are doubtful; see the notes after them.", "structure": {"cell": {"a": 6.22, "b": 3.102, "c": 7.847}, "sites": [["Ti", "4c", 0.1216, 0.25, 0.241], ["Ni", "4c", 0.1301, 0.25, 0.909], ["Cu", "4c", 0.1233, 0.25, 0.5756]], "relaxed_in": "r²SCAN", "starting_structure": "a calculated one from the Open Quantum Materials Database"}, "values": {"sites": {"Ti": {"Vzz_1e21_V_per_m2": 1.55, "asymmetry": 0.51, "isotope": "49Ti", "quadrupole_coupling_size_MHz": 9.23, "highest_NQR_line_MHz": 1.92}, "Ni": {"Vzz_1e21_V_per_m2": -3.31, "asymmetry": 0.32, "isotope": "61Ni", "quadrupole_coupling_size_MHz": 13.0, "highest_NQR_line_MHz": 6.59}, "Cu": {"Vzz_1e21_V_per_m2": -1.39, "asymmetry": 0.07, "Vzz_axis": "along its bonds to Ni and Ti", "isotope": "63Cu", "quadrupole_coupling_size_MHz": 7.41, "highest_NQR_line_MHz": 3.71}}}, "ground_state": {"method": "r²SCAN", "program": "our DFT code", "energy_above_hull_meV_per_atom": 0, "magnetic_order": "none"}, "notes_on_the_results": {"notes": ["Among the atoms of Cu, Vzz lies along 2 different directions.", "By Löwdin's projections, Cu's d orbitals hold 9.67 electrons, and dxy + dx²−y² − (dxz + dyz)/2 − dz² is +0.03, with z along the axis of Vzz. These counts move charge from anions to cations, so they compare only between sites with like neighbours, and to about 0.03 electron. A positive imbalance makes Vzz more positive, but uneven p orbitals, which aren't counted, often outweigh it.", "At Ti and Ni, a coarser mesh of k-points may change the gradient by up to a quarter, or by 0.04 × 10²¹ V/m² where it is small."]}, "run_times": {"this_property": ["Our DFT code, r²SCAN single point with electric field gradients (12 atoms, 1,260 k-points): 24 s on 16 vCPUs (AMD EPYC).", "Our DFT code, r²SCAN single point with electric field gradients (12 atoms, 600 k-points): 40 s on 4 vCPUs (AMD EPYC).", "Our DFT code, r²SCAN single point (12 atoms, 600 k-points): 55 s on 4 vCPUs (AMD EPYC).", "Together these used 13 vCPU-minutes."]}}